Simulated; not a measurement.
{"formula": "BaCa2RhIn", "space_group": "P4/mmm", "property": "plasma frequency and Fermi velocity", "method": {"name": "r²SCAN", "program": "The DFT code and BoltzTraP2 26.3.1", "known_error": "In our tests on 28 metals, its plasma frequencies missed the measured ones by 13% in the median and were mostly too high, most of all in the magnets Fe and FeSn, at 1.7 and 2.6 times the measured."}, "notes": ["BoltzTraP2 interpolated the bands from 135 irreducible k-points. The sums over the Fermi surface are at 300 K, without spin–orbit coupling. The plasma frequency is Drude's, unscreened. All electrons are taken to have one mean free path λ, which isn't calculated. Correlations that make electrons heavier are left out.", "These are the figures of the magnetic order that is given, and can change much with that order.", "The remaining notes are on the crystal's structure and ground state.", "r²SCAN can give a metal moments that are too large, or that the real one lacks, and can choose the wrong order."], "caution": "The crystal's structure or ground state is in some doubt; see the notes after the results.", "structure": {"cell": {"a": 5.468, "c": 5.375}, "sites": [["Ba", "1a", 0, 0, 0], ["Ca", "2e", 0, 0.5, 0.5], ["Rh", "1d", 0.5, 0.5, 0.5], ["In", "1c", 0.5, 0.5, 0]], "relaxed_in": "r²SCAN", "starting_structure": "a calculated one from the Alexandria database"}, "values": {"plasma_frequency_eV": 3.01, "rms_fermi_velocity_1e5_m_per_s": 4.89, "resistivity_times_mean_free_path_1e-16_ohm_m2": 28.3, "lowest_plasma_frequency_eV": 2.61, "highest_plasma_frequency_eV": 3.68, "resistivity_times_mean_free_path_along_best_axis_1e-16_ohm_m2": 19.1, "resistivity_times_mean_free_path_along_worst_axis_1e-16_ohm_m2": 37.3, "spin_polarisation_of_current_percent": -15}, "ground_state": {"method": "r²SCAN", "program": "dft", "energy_above_hull_meV_per_atom": 53, "magnetic_order": "ferromagnetic", "kind_of_order_is_decided_in_this_method": false}, "notes_on_the_results": {"notes": ["The plasma frequency is 2.61 eV in the ab plane and 3.68 along c, with a root mean square of 3.01.", "The resistivity times λ is 37.3 × 10⁻¹⁶ Ω m² in the ab plane and 19.1 along c, with a harmonic mean of 28.3.", "The mean plasma frequency is 1.96 eV for the majority spin and 2.28 eV for the minority spin, which add in squares. In these sums the two spins have 0.25 and 0.22 states per eV and atom, with root-mean-square velocities of 4.38 and 5.40 × 10⁵ m/s. With one relaxation time, the current's spin polarisation is 15%, in favour of the minority spin.", "The remaining notes are on the crystal's structure and ground state.", "The magnetic order is undecided, since a rougher run with opposed spins, which are slight within the atomic spheres, ended near or below parallel spins and wasn't followed up."]}, "run_times": {"this_property": ["r²SCAN single point with band energies (5 atoms, 588 k-points, bands at 58 k-points, spin-polarised): 30 s on 4 vCPUs (AMD EPYC).", "r²SCAN single point with band energies, 2 runs (5 atoms, 588 k-points, spin-polarised): 11 s (bands at 135 k-points) and 18 s (bands at 320 k-points) on 16 vCPUs (AMD EPYC).", "BoltzTraP2, band interpolation and Boltzmann transport, 2 runs (5 atoms, 9 bands): 4 s (58 irreducible k-points) and 6 s (135 irreducible k-points) on 4 vCPUs (AMD EPYC).", "Together these used 10 vCPU-minutes."]}}